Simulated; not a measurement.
{"material": "amorphous Er₀.₇Zn₀.₃O₁.₃₅ on Si", "family": "amorphous insulators on silicon, germanium and other cubic channels", "design": {"channel": "Si", "host": "Er", "guest": "Zn", "share": 0.3, "nitrogen": 0}, "what": "one cell of amorphous Er₀.₇Zn₀.₃O₁.₃₅", "formula": "Er32Zn14O62", "method": "Quenched from the melt with the learned potential PET-MAD, which also gave the vibrations, and relaxed with its cell in r²SCAN (our DFT code). The gap with vibrations is from one snapshot, so its difference from the gap at rest is noisy. A gap is at Γ. It passes over one filled level for every 20 anions, and up to as many empty ones that are spread over fewer than ten atoms. The optical permittivity is from r²SCAN in VASP.", "check_against_measurements": {"summary": "This method failed its check, against internal photoemission from one group on 12 channels and photoemission from seven groups on silicon. Between channels, a change in the insulator's conduction edge over the channel's valence edge was 0.68 eV off (root mean square), where 0.5 was allowed and predicting no change gives 0.70. A change of insulator was 0.69 eV off for electrons, against 0.64, and 0.87 for holes, against 0.92. Without silica, both were about twice as far off as predicting no change. Against internal photoemission, the conduction edges of insulators other than silica lay 0.5 eV too low on silicon, on average, and 0.5 eV too high on germanium. Barriers for holes were 0.7 eV too high on average, and Al₂O₃'s and HfO₂'s on silicon 0.9 to 2.3 eV too high. Nine of the alloy channels weren't compared, SiGe among them. The channel's gap, which the barrier for electrons subtracts, is unchecked, as are the density, the permittivity and the bonds.", "properties": {}}, "known_limit": "Where our DFT code holds a lanthanide's 4f shell in the core, it uses pslibrary's PAW files with an added f projector. That projector was set by agreement with VASP, so a repeat in VASP isn't wholly independent.", "caveats": ["The learned potential treated Er as Y. DFT has Er with its 4f shell in the core, so the edges leave out any 4f levels.", "By our own rule, a cell is partly crystallised if its cations' strongest Bragg peak is over half a perfect crystal's. Glassy ones have 0.15 to 0.4 of it, and some lie between.", "The hybrid's gaps of these glasses can miss those of real films by about 2 eV either way. Silica's is 9.9 eV against a measured 8.9 (Afanas'ev and Stesmans, 2000)."], "quench_ps": 14.1, "partly_crystallised": false, "density_g_cm3": 7.964, "optical_permittivity_zz": 3.793, "gap_ev": {"r2scan": 3.136, "hse06": 4.216, "dielectric_dependent_pbe0": 5.072, "dielectric_dependent_pbe0_with_vibrations": 4.91}, "cations": {"Er": {"anions_around": 6.0, "median_bond_angstrom": 2.247}, "Zn": {"anions_around": 4.0, "median_bond_angstrom": 1.975}}, "largest_force_left_ev_angstrom": 0.025, "structure_from_learned_potential": {"lattice_angstrom": [[11.617, 0.0, 0.0], [0.0, 11.617, 0.0], [0.0, 0.0, 11.617]], "sites_fractional": [["Er", 0.7684, 0.4417, 0.08], ["O", 0.5795, 0.3713, 0.7016], ["O", 0.1995, 0.3549, 0.9474], ["Er", 0.8452, 0.2319, 0.3227], ["Zn", 0.0718, 0.0357, 0.4475], ["O", 0.0796, 0.8633, 0.0271], ["O", 0.5117, 0.2436, 0.9628], ["Zn", 0.6733, 0.2661, 0.5214], ["O", 0.9156, 0.6269, 0.3843], ["O", 0.8962, 0.8398, 0.2414], ["O", 0.4454, 0.3606, 0.2229], ["O", 0.6458, 0.5628, 0.157], ["O", 0.0244, 0.2579, 0.7495], ["O", 0.6859, 0.6001, 0.3977], ["Er", 0.8037, 0.164, 0.0277], ["Er", 0.5448, 0.2117, 0.2977], ["Zn", 0.379, 0.0603, 0.749], ["O", 0.2918, 0.1226, 0.8886], ["Er", 0.264, 0.5436, 0.869], ["Er", 0.199, 0.523, 0.567], ["O", 0.1717, 0.6543, 0.4312], ["Er", 0.5437, 0.5117, 0.3111], ["Er", 0.0996, 0.3146, 0.1158], ["Zn", 0.7053, 0.427, 0.7841], ["Zn", 0.541, 0.108, 0.0457], ["O", 0.0985, 0.699, 0.2187], ["O", 0.62, 0.7469, 0.8064], ["Er", 0.2973, 0.041, 0.2593], ["O", 0.0352, 0.4625, 0.502], ["O", 0.4157, 0.6508, 0.2495], ["O", 0.3977, 0.4991, 0.0153], ["O", 0.2496, 0.2106, 0.1744], ["Er", 0.2335, 0.8508, 0.6667], ["Er", 0.9506, 0.9145, 0.8633], ["O", 0.6561, 0.8287, 0.2811], ["Zn", 0.0462, 0.6591, 0.7607], ["O", 0.3868, 0.8887, 0.3531], ["O", 0.1972, 0.6583, 0.7055], ["O", 0.3669, 0.8928, 0.8214], ["Er", 0.4945, 0.8455, 0.1948], ["Er", 0.5422, 0.6157, 0.9666], ["O", 0.8748, 0.7586, 0.9438], ["Er", 0.3444, 0.7124, 0.4136], ["Er", 0.9468, 0.3844, 0.8523], ["Er", 0.4324, 0.3765, 0.5882], ["Zn", 0.7078, 0.006, 0.6408], ["O", 0.0412, 0.552, 0.884], ["Er", 0.7795, 0.6811, 0.2517], ["O", 0.2198, 0.6624, 0.0173], ["O", 0.7085, 0.5308, 0.918], ["Er", 0.0518, 0.529, 0.3067], ["Er", 0.836, 0.5165, 0.5245], ["Er", 0.4664, 0.9681, 0.5086], ["O", 0.7042, 0.6387, 0.6204], ["Er", 0.015, 0.6727, 0.0376], ["O", 0.9293, 0.3235, 0.0365], ["O", 0.4099, 0.5596, 0.5162], ["O", 0.9106, 0.0883, 0.4431], ["O", 0.3106, 0.9116, 0.119], ["O", 0.5561, 0.3515, 0.4387], ["O", 0.5482, 0.0285, 0.7201], ["O", 0.3738, 0.2172, 0.6697], ["O", 0.0943, 0.8884, 0.5326], ["O", 0.2676, 0.4229, 0.7115], ["O", 0.8697, 0.9992, 0.7008], ["O", 0.4937, 0.0556, 0.1863], ["O", 0.2636, 0.3568, 0.4579], ["O", 0.9321, 0.757, 0.7138], ["O", 0.4357, 0.596, 0.8084], ["O", 0.2017, 0.4543, 0.1969], ["Er", 0.3694, 0.3185, 0.0465], ["O", 0.0161, 0.3255, 0.2914], ["Zn", 0.9409, 0.8821, 0.6044], ["Zn", 0.714, 0.7519, 0.4992], ["Zn", 0.089, 0.3127, 0.4471], ["O", 0.8588, 0.835, 0.4692], ["O", 0.5263, 0.7922, 0.0235], ["Zn", 0.3065, 0.5754, 0.1377], ["Zn", 0.2065, 0.7885, 0.1347], ["O", 0.7143, 0.29, 0.1845], ["O", 0.1174, 0.9793, 0.2952], ["O", 0.648, 0.9094, 0.5203], ["O", 0.681, 0.1357, 0.3942], ["O", 0.397, 0.1304, 0.4016], ["O", 0.9058, 0.5548, 0.1502], ["O", 0.8517, 0.4862, 0.7209], ["Er", 0.2376, 0.9514, 0.9407], ["Er", 0.9143, 0.1749, 0.6159], ["O", 0.6586, 0.0531, 0.9447], ["O", 0.9454, 0.0579, 0.9854], ["Zn", 0.2861, 0.1648, 0.5276], ["O", 0.842, 0.083, 0.203], ["Er", 0.7694, 0.9628, 0.3572], ["O", 0.8288, 0.3288, 0.4915], ["Er", 0.2119, 0.2553, 0.7798], ["Er", 0.0267, 0.788, 0.3798], ["Er", 0.5514, 0.8994, 0.8718], ["Er", 0.6055, 0.2018, 0.7983], ["O", 0.1215, 0.9209, 0.7966], ["O", 0.7253, 0.1751, 0.6485], ["O", 0.1161, 0.174, 0.5326], ["O", 0.763, 0.2919, 0.8798], ["Er", 0.9864, 0.9709, 0.1537], ["Zn", 0.2961, 0.3445, 0.2976], ["O", 0.4084, 0.7948, 0.5754], ["Er", 0.7886, 0.6655, 0.7978], ["Er", 0.5148, 0.6638, 0.6608], ["O", 0.3079, 0.01, 0.6014]]}, "structure_after_r2scan": {"lattice_angstrom": [[11.462, -0.175, -0.202], [-0.175, 11.538, 0.187], [-0.202, 0.187, 11.454]], "sites_fractional": [["Er", 0.7694, 0.44, 0.0784], ["O", 0.5818, 0.37, 0.6954], ["O", 0.1992, 0.3524, 0.948], ["Er", 0.8459, 0.2317, 0.322], ["Zn", 0.0745, 0.0377, 0.4489], ["O", 0.0782, 0.8678, 0.0269], ["O", 0.5077, 0.2546, 0.9527], ["Zn", 0.6741, 0.2674, 0.5207], ["O", 0.9194, 0.6272, 0.3843], ["O", 0.895, 0.8413, 0.2385], ["O", 0.4461, 0.3598, 0.2192], ["O", 0.6484, 0.5605, 0.1512], ["O", 0.0239, 0.2585, 0.7515], ["O", 0.6929, 0.5881, 0.394], ["Er", 0.8008, 0.1616, 0.027], ["Er", 0.5465, 0.2125, 0.2964], ["Zn", 0.375, 0.0585, 0.7484], ["O", 0.2915, 0.1183, 0.8914], ["Er", 0.2613, 0.5434, 0.8716], ["Er", 0.2036, 0.5255, 0.571], ["O", 0.175, 0.6585, 0.4317], ["Er", 0.546, 0.5103, 0.3019], ["Er", 0.1009, 0.3201, 0.1203], ["Zn", 0.7063, 0.4302, 0.7827], ["Zn", 0.529, 0.1166, 0.04], ["O", 0.0943, 0.7001, 0.2187], ["O", 0.6222, 0.7525, 0.8073], ["Er", 0.2998, 0.0389, 0.2585], ["O", 0.0383, 0.4633, 0.5032], ["O", 0.4219, 0.6533, 0.2527], ["O", 0.3968, 0.5023, 0.0187], ["O", 0.2484, 0.2122, 0.1759], ["Er", 0.2315, 0.8457, 0.6667], ["Er", 0.9543, 0.9106, 0.8629], ["O", 0.6576, 0.8207, 0.2861], ["Zn", 0.0355, 0.6436, 0.7577], ["O", 0.3919, 0.8891, 0.3529], ["O", 0.1903, 0.6528, 0.7073], ["O", 0.3682, 0.8901, 0.8224], ["Er", 0.4954, 0.8487, 0.1956], ["Er", 0.5451, 0.6185, 0.9695], ["O", 0.8739, 0.7546, 0.9446], ["Er", 0.3494, 0.7123, 0.414], ["Er", 0.9463, 0.378, 0.8538], ["Er", 0.4324, 0.3776, 0.5832], ["Zn", 0.7076, 0.0071, 0.6407], ["O", 0.0404, 0.5443, 0.8947], ["Er", 0.7826, 0.6795, 0.2502], ["O", 0.2193, 0.6702, 0.0143], ["O", 0.7053, 0.5319, 0.9164], ["Er", 0.0516, 0.5295, 0.3087], ["Er", 0.8367, 0.5161, 0.5229], ["Er", 0.4665, 0.9688, 0.5124], ["O", 0.6962, 0.6366, 0.6193], ["Er", 0.0156, 0.6698, 0.0366], ["O", 0.9277, 0.3206, 0.0403], ["O", 0.4061, 0.5622, 0.5262], ["O", 0.9119, 0.0884, 0.444], ["O", 0.314, 0.9131, 0.1203], ["O", 0.5524, 0.3515, 0.4358], ["O", 0.547, 0.0278, 0.7137], ["O", 0.3745, 0.2185, 0.6732], ["O", 0.0946, 0.8851, 0.5314], ["O", 0.2707, 0.4222, 0.7165], ["O", 0.874, 0.9985, 0.699], ["O", 0.4956, 0.058, 0.1871], ["O", 0.2664, 0.3566, 0.4583], ["O", 0.9314, 0.7581, 0.718], ["O", 0.4317, 0.6024, 0.8135], ["O", 0.1996, 0.4608, 0.2007], ["Er", 0.3695, 0.3194, 0.0439], ["O", 0.0169, 0.3271, 0.2932], ["Zn", 0.9407, 0.8824, 0.6024], ["Zn", 0.7079, 0.7504, 0.4923], ["Zn", 0.0909, 0.3137, 0.4529], ["O", 0.8589, 0.8311, 0.4642], ["O", 0.5286, 0.7925, 0.0268], ["Zn", 0.3081, 0.5805, 0.1363], ["Zn", 0.2056, 0.79, 0.1376], ["O", 0.711, 0.2905, 0.186], ["O", 0.1183, 0.9809, 0.2948], ["O", 0.6479, 0.9097, 0.5177], ["O", 0.6834, 0.1346, 0.3943], ["O", 0.3986, 0.1296, 0.4007], ["O", 0.9066, 0.5531, 0.1528], ["O", 0.8583, 0.4937, 0.7219], ["Er", 0.2414, 0.9444, 0.9384], ["Er", 0.9166, 0.1734, 0.6162], ["O", 0.6477, 0.059, 0.9447], ["O", 0.931, 0.0523, 0.9793], ["Zn", 0.2876, 0.1638, 0.5263], ["O", 0.8455, 0.0843, 0.2032], ["Er", 0.7706, 0.9631, 0.3563], ["O", 0.832, 0.3305, 0.4882], ["Er", 0.2118, 0.2548, 0.7808], ["Er", 0.0281, 0.7878, 0.3787], ["Er", 0.5525, 0.9002, 0.8724], ["Er", 0.6021, 0.2024, 0.7929], ["O", 0.1236, 0.9178, 0.7931], ["O", 0.7295, 0.1771, 0.6534], ["O", 0.1162, 0.1736, 0.5435], ["O", 0.7622, 0.2926, 0.8791], ["Er", 0.985, 0.9724, 0.1499], ["Zn", 0.2985, 0.3421, 0.2976], ["O", 0.4052, 0.7954, 0.5781], ["Er", 0.785, 0.6673, 0.796], ["Er", 0.5123, 0.6665, 0.6651], ["O", 0.3067, 0.0062, 0.5976]]}, "run_times": ["r²SCAN and HSE06 on the channel's crystal in our DFT code (8 atoms): 26 s on 16 vCPUs (Intel Xeon).", "melt, quench and vibrations of the glass with PET-MAD, 6 runs (108 atoms): 1,760 to 2,204 s each on 4 vCPUs (AMD EPYC).", "r²SCAN relaxation of the glass in our DFT code, 6 runs (108 atoms): 135 to 1,040 s each on 16 vCPUs (AMD EPYC, Intel Xeon).", "levels of the glass in our DFT code, once with HSE06 and twice with dielectric-dependent PBE0, 6 runs (108 atoms): 291 to 541 s each on 16 vCPUs (AMD EPYC, Intel Xeon).", "melt and quench of the insulator on the channel with PET-MAD, 10 runs (224 atoms): 713 to 1,513 s each on 16 vCPUs (AMD EPYC, Intel Xeon).", "r²SCAN relaxation of the stack in our DFT code, 10 runs (224 atoms): 163 to 412 s each on 16 vCPUs (AMD EPYC, Intel Xeon)."]}